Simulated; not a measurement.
{"step": "SiClOH* → SiOH* + Cl*", "face": "hexagonal MoSi₂(10-11)", "about": "Part of a network of reactions for the thermal atomic layer deposition of MoSi2 on itself. The slab was cut from the crystal at rev-vdW-DF2's lattice (a = 4.612, c = 6.600 Å), and is 6.8 Å thick, with its lowest 45% of atoms held and Si outermost. In rev-vdW-DF2 it had the lowest surface energy, by only 0.7%, of 24 endings of 6 low-index faces that aren't polar, each in its smallest cell, at chemical potentials midway between those of the film's equilibria with its two neighbouring solids. In rev-vdW-DF2's tests of this slab with Cl, CO and an adatom, a finer k-mesh than the energies' moved an energy of adsorption by up to 0.02 eV (1.5%), a wider cell (where the site was the same) by 0.02 eV (1.3%), and more held layers by 0.03 eV (2.0%), where the percentages are of those energies' mean size. The solid MoSi2 of a cycle's reactions is the usual form, against which this one's static energy is +0.028 eV an atom in rev-vdW-DF2. The film is taken to be this form of the crystal, though it may grow in another, or be amorphous.", "method": "Plane-wave PAW DFT in our DFT code. rev-vdW-DF2 made the structures and vibrations, from starts that learned potentials proposed, and r²SCAN+rVV10, optB88-vdW and RPBE are single points on those structures. optB88-vdW is close kin to rev-vdW-DF2, so their agreement shows little, and RPBE has no dispersion, so it binds large fragments too weakly. A star marks what is adsorbed. Each fragment is alone in its cell on a clean face, where a film that grows is crowded and rough. Energies are electronic, with no zero-point energy unless they say so. The slab is Mo18Si42, with its lowest 27 atoms held, in a cell of 1.07 nm² by 22.5 Å, with a dipole correction. Its k-mesh is 2×2 shifted for structures and 3×3 for energies, which are extrapolated from a Gaussian smearing of 0.2 eV. Each energy had a search for lower electronic states. rev-vdW-DF2's also tested for a magnet, and the other methods have spin only where it found one. Wavenumbers are with the slab held still, so by the reduced mass the stretch of a bond to one of its atoms is too low, by up to about half where that atom is much the lighter. Reactants and products are each at their lowest found, and apart, from runs that aren't among those timed here. Atoms count as bonded within 1.22 times the sum of their covalent radii plus 0.1 Å, and hollows of different stacking aren't told apart.", "search": "The learned potential PET-MAD began 18 scans and 40 guesses with the bonds half made, and refined the lowest, which it also tried at 24 other places. Another learned potential climbed from 32 copies of the lowest tops. DFT tried 3 of the lowest paths, and a lower one may exist. Moves between sites and conformers are taken to be faster than the step. One calculator jumped between all these structures, which is the likely cause of any warning on its trajectory's energy.", "known_errors": ["Against 15 barriers of small molecules on Ru, Rh, Ir and NiAl, derived from measurements (three are those of functionals that match molecular beams, one of them RPBE), the mean absolute error was 0.41 eV (46% of the mean size) in rev-vdW-DF2, 0.50 (55%) in r²SCAN+rVV10, 0.35 (39%) in optB88-vdW and 0.16 (18%) in RPBE. On average rev-vdW-DF2 put the 7 from the gas 0.56 eV (77%) too low, the 5 splittings on the surface 0.29 eV (31%) too low and the 3 recombinations 0.28 eV (22%) too high. In rev-vdW-DF2, 29 differences between them of over 0.2 eV (0.87 on average) were 58% off, and 86% had the right sign. So rev-vdW-DF2 missed our pass mark (0.2 eV and 25%, with differences under 50% off and 85% right in sign). RPBE met it. Trends between faces are barely tested. No measured case had a halogen, a precursor or a large ligand, or was on Mo or a silicide.", "A random 162 steps were searched again on PET-MAD alone, about three times as hard and from another seed. In rev-vdW-DF2 its top was over 0.1 eV lower (about 14% of a typical barrier) in 24, and that much higher in 11. Only 10 of the lower ones were converged saddles that lead to the products, and those were at most 0.5 eV lower.", "As a test of the program alone, VASP made r²SCAN+rVV10 single points on the same structures for 1099 steps of smaller fragments without spin. Its barriers differed from our DFT code's by a mean 0.004 eV (0.6% of their mean size), and by at most 0.03."], "outcome": "The top is a saddle that was converged on DFT's forces, with a negative curvature along its mode. DFT relaxations from its two sides gave the structures before and after it. Those could stop at 0.05 eV/Å, so either may be a shelf and no true minimum.", "top_above_the_reactants_eV": {"rev-vdW-DF2": 0.42, "r²SCAN+rVV10": 0.5, "optB88-vdW": 0.41, "RPBE": 0.36, "range": "0.14 eV, 33% of their mean size (0.09 eV without RPBE)"}, "reaction_energy_eV": {"rev-vdW-DF2": -0.27, "r²SCAN+rVV10": -0.38, "optB88-vdW": -0.28, "RPBE": -0.26, "range": "0.12 eV, 40% of their mean size (0.11 eV without RPBE)", "signs": "agree"}, "rates": {"about": "By transition-state theory, at kT/h over the highest in free energy of the top and the two sides, with no tunnelling, diffusion or count of equivalent paths. Where two fragments meet, a constant is per site, and is to be multiplied by both coverages. The adsorbate's atoms vibrate harmonically on a rigid slab, with imaginary modes and those under 50 cm⁻¹ raised to that, which understates the entropy of what is loosely bound.", "°C": [200, 300, 400], "forward": {"rev-vdW-DF2_zero_point_change_to_the_top_eV": -0.04, "rev-vdW-DF2_prefactor_over_the_top_at_300_°C_per_s": "3.6e+13", "log10_rate_constant_per_s": {"rev-vdW-DF2": [9.5, 10.3, 10.8], "r²SCAN+rVV10": [8.6, 9.5, 10.2], "optB88-vdW": [9.6, 10.4, 10.9], "RPBE": [10.1, 10.8, 11.2], "range": [1.5, 1.3, 1.0], "range_without_RPBE": [1.0, 0.9, 0.7]}}, "backward": {"rev-vdW-DF2_zero_point_change_to_the_top_eV": -0.02, "rev-vdW-DF2_prefactor_over_the_top_at_300_°C_per_s": "1.2e+13", "log10_rate_constant_per_s": {"rev-vdW-DF2": [5.9, 7.2, 8.1], "r²SCAN+rVV10": [3.9, 5.5, 6.7], "optB88-vdW": [5.9, 7.2, 8.1], "RPBE": [6.6, 7.8, 8.6], "range": [2.7, 2.3, 1.9], "range_without_RPBE": [2.0, 1.7, 1.4]}}}, "in_rev-vdW-DF2": {"apart": {"SiClOH*": "O to 1 Si; Si to 2 Mo and 3 Si", "Cl*": "Cl to 1 Mo and 1 Si", "SiOH*": "Si to 2 Mo and 3 Si"}, "along_the_path": {"before": {"eV_against_the_top_on_the_structures_mesh": -0.42, "parting_Si3–Cl4_Å": 2.09, "bonded": "O to 1 Si; Si to 2 Mo and 3 Si"}, "top": {"eV_against_the_top_on_the_structures_mesh": 0.0, "parting_Si3–Cl4_Å": 2.29, "bonded": "Si to 2 Mo and 2 Si; Cl to 1 Si"}, "after": {"eV_against_the_top_on_the_structures_mesh": -0.41, "parting_Si3–Cl4_Å": 3.46, "bonded": "Si to 2 Mo and 3 Si; Cl to 1 Si"}}, "at_the_top": {"bonds_to_the_slab_Å": {"Si3–Mo(s)": [2.56, 2.58], "Si3–Si(s)": [2.67, 2.82], "Cl4–Si(s)": [2.59]}, "own_bonds_Å": {"O1–H2": 0.97, "O1–Si3": 1.67, "Si3–Cl4": 2.29}, "bader_charge_e": -0.31, "bader_charges_e": {"O1": -1.39, "H2": 0.58, "Si3": 1.18, "Cl4": -0.68}, "work_function_eV": {"clean": 5.07, "with_it": 4.83}, "d_band_centre_of_the_bonded_atoms_when_clean_eV": -0.19, "largest_move_of_a_slab_atom_Å": 0.17, "wavenumbers_cm-1": "102i 13i 97 113 141 194 231 277 305 757 848 3693", "structure_Å": "O1 0.00 0.00 1.91; H2 0.54 -0.07 2.72; Si3 0.69 0.83 0.64; Cl4 2.31 1.80 1.94; Mo(s) 1.63 -0.22 -1.53; Mo(s) 0.21 2.58 -1.17; Si(s) 2.70 2.07 -0.60; Si(s) -2.02 1.26 -0.02"}}, "run_times": ["a search for a fragment's poses with the learned potential PET-MAD (64 atoms): 482 s on 16 vCPUs (Intel Xeon).", "a search for a step's saddles with the learned potential PET-MAD (64 atoms): 430 s on 16 vCPUs (Intel Xeon).", "rev-vdW-DF2 search for a saddle and its ends in our DFT code, with the learned potential PET-MAD choosing the steps, 2 runs (64 atoms): 383 to 1,028 s each on 16 vCPUs (Intel Xeon).", "rev-vdW-DF2 relaxation of a slab in our DFT code (60 atoms): 35 s on 16 vCPUs (Intel Xeon).", "rev-vdW-DF2 single point on a slab in our DFT code, with a search for lower electronic states, 3 runs (60 to 64 atoms): 17 to 202 s each on 16 vCPUs (AMD EPYC).", "r²SCAN+rVV10 single point on a slab in our DFT code, with a search for lower electronic states, 2 runs (60 to 64 atoms): 61 to 101 s each on 16 vCPUs (AMD EPYC).", "optB88-vdW single point on a slab in our DFT code, with a search for lower electronic states, 2 runs (60 to 64 atoms): 28 to 101 s each on 16 vCPUs (AMD EPYC, Intel Xeon).", "RPBE single point on a slab in our DFT code, with a search for lower electronic states, 2 runs (60 to 64 atoms): 34 to 44 s each on 16 vCPUs (Intel Xeon).", "searches for saddles and their ends with a learned potential, and not DFT (64 atoms): 25 s on one shared H100.", "rev-vdW-DF2 force constants of an adsorbate by finite differences in our DFT code (64 atoms): 283 s on 16 vCPUs (Intel Xeon)."]}